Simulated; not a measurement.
{"formula": "GeAsSe", "space_group": "C2/m", "property": "point defect", "of": {"defect": "S on Se's site"}, "method": {"name": "HSE06 supercell at one k-point, with the atoms held where r²SCAN+rVV10 left them after a search in PBEsol, and corrected for its size", "program": "VASP 6.6.1, with our DFT code for the band gap and the permittivities, and pydefect 0.10.1 for the correction", "known_error": "This sort of defect wasn't checked systematically, but donors' levels deeper than 0.1 eV were 0.3 eV from measured ones on average, and anion vacancies' 0.5 eV."}, "notes": ["Charges from +2 to −2 were calculated, in a supercell of 48 atoms whose images lie 10.2 Å apart. There, at one mean-value k-point, away from Γ, VASP relaxed twelve defect structures with PBEsol, and then, with r²SCAN+rVV10, the best at each charge that the defect held. A relaxation stops, often at its first step in the second functional, once it is predicted to gain under 4 meV more in the first or 8 meV in the second, and that gain is counted. One that runs out of steps may have up to 50 meV left. The size correction (after Kumagai and Oba) uses a static permittivity of 8.3 to 14.9 by axis.", "VASP then ran HSE06 on one of the defect's structures and on the perfect cell, with the atoms held. Those are the states that were stable in r²SCAN or might become so, and the hybrid hasn't tested any other charge. The valence-band top is the perfect cell's highest level, moved by r²SCAN's step from its k-point to the true top, and the gap of 1.1 eV is HSE06's by our DFT code.", "An electron that might trap itself beside it wasn't sought. Only the nearest neighbours are listed, so longer bonds may be left out."], "caution": "The crystal's structure or ground state is in some doubt; see the notes after the results.", "values": {"host_band_gap_eV": 1.08, "stable_charges": [0], "transition_levels": []}, "structure": {"cell": {"a": 11.511, "b": 3.84, "c": 6.773, "beta": 93.78}, "sites": [["Ge", "4i", 0.0514, 0, 0.2916], ["As", "4i", 0.4003, 0, 0.9192], ["Se", "4i", 0.1454, 0, 0.6151]], "relaxed_in": "r²SCAN+rVV10", "starting_structure": "a calculated one from the Alexandria database"}, "ground_state": {"method": "r²SCAN+rVV10", "program": "our DFT code", "energy_above_hull_meV_per_atom": 59, "magnetic_order": "none"}, "notes_on_the_results": {"notes": ["The defect is neutral at every Fermi level, with no level found in the gap. No positive state was found to be stable in the gap. No negative state was found to be stable in the gap.", "Counting from the valence-band top, the study from r²SCAN+rVV10's energies, in the same gap, has no level in the gap.", "At a charge of 0, it has 2 Ge at 2.25 Å, where Se had 2 Ge at 2.38 Å.", "The remaining notes are on the crystal's structure and ground state.", "The crystal lies 59 meV per atom above another structure of this formula, a measured one (COD 1524563) in space group Pnna.", "At its size, the gap in r²SCAN+rVV10 is typically 20 to 40% too narrow, by our tests, and can be under half the real one."]}, "run_times": {"this_property": ["Our DFT code, r²SCAN single point, 2 runs (6 atoms): 5 s (60 k-points) and 12 s (288 k-points) on 4 vCPUs (AMD EPYC).", "Our DFT code, r²SCAN single point with band energies (6 atoms, 162 k-points, bands at 235 k-points): 8 s on 16 vCPUs (AMD EPYC).", "Our DFT code, r²SCAN single point with band energies, 3 runs (6 atoms): from 8 s (162 k-points, bands at 15 k-points) to 12 s (162 k-points, bands at 50 k-points) on 4 vCPUs (AMD EPYC), summing to 30 s.", "Our DFT code, HSE06 single point with band energies (6 atoms, 108 k-points, bands at 6 k-points): 99 s on 16 vCPUs (AMD EPYC).", "Our DFT code, r²SCAN DFPT Γ-point phonons, permittivity and Born charges with their ground state (6 atoms, 288 k-points, further k-points of its own for the field's response): 87 s on 16 vCPUs (AMD EPYC).", "pydefect, finite-size charge corrections, 11 runs: 2 to 3 s each on 4 vCPUs (AMD EPYC), summing to 31 s.", "Its runs, timed or not, include those on the perfect crystal, and the semilocal search for the defect's structures."]}}